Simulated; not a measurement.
{"formula": "AgCuIn2Te2Se2", "space_group": "C2", "property": "surface energy and band edges", "of": {"face": "(2 0 -1)", "terminations": ["Se, with AgIn at 0.10 Å beneath it as cut", "CuInTe2, with Se at 2.05 Å beneath it as cut"]}, "method": {"name": "r²SCAN+rVV10 on a slab, with HSE06 for the band edges that are marked so", "program": "dft", "known_error": "In our tests on ten faces, ionisation energies were on average 0.4 eV off in HSE06 and 0.8 in r²SCAN, and up to 1.1 and 1.7 too low (MgO), and seven faces' affinities 0.3 and 0.4 eV off on average, and up to 0.9 and 1.2; the surface energy is untested."}, "notes": ["The cut breaks 1.9 Ag–Te (2.77 Å), 1.9 Cu–Se (2.43 Å), 1.9 In–Se (2.65 Å) and 1.9 In–Te (2.78 Å) bonds per nm², for the two new faces together.", "The slab's two sides differ, so its energy and stress are their means, and any pair of numbers is in the order of the terminations.", "The slab is bare and stoichiometric. A learned potential (PET-OMat) chose its cut and starting positions, from which r²SCAN+rVV10 relaxed it, with its middle held. A reconstruction may have been missed.", "The remaining notes are on the crystal's structure and ground state.", "The ground state's two gaps alone don't show whether spin–orbit coupling has inverted the bands.", "r²SCAN+rVV10 puts Cu's and Ag's filled d levels too high, so such a compound's gap is typically 0.6 to 1.1 eV too narrow, and can close.", "With spin–orbit coupling a gap in r²SCAN+rVV10 is usually too narrow, unless the bands are inverted, so it needn't be nearer the real one than the gap without."], "caution": "Some of these results are doubtful; see the notes after them.", "values": {"mean_surface_energy_J_per_m2": 0.42, "ionisation_energy_eV": [5.14, 5.12], "electron_affinity_eV": [4.91, 4.9], "ionisation_energy_hse06_eV": [5.49, 5.49], "electron_affinity_hse06_eV": [4.71, 4.71], "mean_tensile_surface_stress_averaged_over_directions_N_per_m": 0.4, "outer_atoms_move_out_from_slab_middle_A": [{"Se": -0.15}, {"Te": {"least": 0.08, "greatest": 0.59}, "Cu": -0.68, "In": -0.67}]}, "structure": {"cell": {"a": 8.601, "b": 12.203, "c": 6.131, "beta": 134.63}, "sites": [["Ag", "2a", 0, 0, 0], ["Cu", "2b", 0, 0.2774, 0.5], ["In", "2a", 0, 0.5085, 0], ["In", "2b", 0, 0.7693, 0.5], ["Te", "4c", 0.2244, 0.1469, 0.961], ["Se", "4c", 0.2337, 0.384, 0.4908]], "relaxed_in": "r²SCAN+rVV10", "starting_structure": "a calculated one from the Materials Project", "slab": {"atoms": 40, "thickness_A": 21.5, "surface_cell": {"a": 7.5, "b": 7.5, "gamma": 108.9}}}, "ground_state": {"method": "r²SCAN+rVV10", "program": "dft", "energy_above_hull_meV_per_atom": 26, "magnetic_order": "none"}, "notes_on_the_results": {"notes": ["The values leave out spin–orbit coupling, which takes the crystal's gap from 0.23 to 0.11 eV, and can move both band edges. If it inverts the bands, the real face may have states that cross the gap."]}, "run_times": {"this_property": ["The learned potential PET-OMat, first guess at the structure, which DFT may not use (8 atoms): 6 s on 4 vCPUs (Intel Xeon).", "The learned potential PET-OMat, screening and relaxations of candidate slabs, 3 runs (at most 128 atoms): from 57 s (1 face) to 4.2 min (14 faces) on 16 vCPUs, summing to 6.1 min.", "r²SCAN+rVV10 single point, 12 runs (cell with vacuum): from 18 s (24 atoms, 9 k-points) to 91 s (40 atoms, 16 k-points) on 16 vCPUs (AMD EPYC), summing to 9.1 min.", "r²SCAN+rVV10 single point, 9 runs: from 39 s (8 atoms, 140 k-points) to 3.5 min (32 atoms, 20 k-points, cell with vacuum) on 4 vCPUs, summing to 15 min.", "r²SCAN+rVV10 relaxation in a fixed cell, 9 runs (cell with vacuum): from 37 s (24 atoms, 12 k-points, 5 steps) to 83 s (40 atoms, 9 k-points, 7 steps) on 16 vCPUs (AMD EPYC), summing to 8.6 min.", "r²SCAN+rVV10 single point with band energies, 4 runs (bands at 20 k-points, cell with vacuum): from 75 s (32 atoms, 20 k-points) to 2.0 min (40 atoms, 16 k-points) on 16 vCPUs (AMD EPYC), summing to 5.8 min.", "r²SCAN+rVV10 single point with band energies (8 atoms, 75 k-points, bands at 1 k-point): 18 s on 4 vCPUs (Intel Xeon 6975P-C).", "HSE06 single point with band energies, 2 runs (8 atoms, 75 k-points): 31 s (bands at 2 k-points) and 47 s (bands at 5 k-points) on 16 vCPUs (AMD EPYC).", "HSE06 single point, 5 runs: from 67 s (8 atoms, 75 k-points) to 17 min (24 atoms, 9 k-points, cell with vacuum) on 16 vCPUs (AMD EPYC), summing to 59 min.", "Together these used 25 vCPU-hours.", "These runs were for 5 cuts of its faces together."]}}